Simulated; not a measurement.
{"formula": "Ta3Nb4Au2", "space_group": "C2/m", "property": "relaxed structure and formation energy", "method": {"name": "r²SCAN", "program": "our DFT code", "known_error": "On alloys and other crystals with few anions or none in our tests, it missed measured formation enthalpies by 0.05 eV per atom and volumes by 1.5% on average. Its competing phases and elements may have used any of our builds. Put on one zero, their energies agreed within 0.13 meV per atom in nine of ten, but about one magnetic run in fifty ended in another state."}, "notes": ["A learned potential took the relaxation's first steps, and DFT finished it. No distortion of lower symmetry was looked for, except any that an order of spins or orbitals brings, so the crystal may be unstable against one.", "The values with spin–orbit coupling rest on a further run, with no atom moved. All the others leave it out. In our tests on six compounds, our DFT code and VASP differed by 0.01 eV per atom on average in the coupling's effect on the formation energy.", "The hull is built from a list of measured and predicted phases of these elements, in the same method. Most of those were relaxed by a learned potential and then loosely by DFT, which in a few left the potential's cell as it was.", "In our tests the cohesive energies of 22 transition metals missed by 0.4 eV per atom on average, and a compound carries its elements' errors in proportion.", "The states at the Fermi level are averaged over about 0.1 eV.", "A label such as Ta1 counts that element's sites, in the structure's order.", "The formation energy is relative to bcc Ta, bcc Nb and fcc Au.", "Our list of phases has no other structure of this formula, so none was compared."], "structure": {"cell": {"a": 10.061, "b": 3.503, "c": 9.582, "beta": 108.28}, "sites": [["Ta", "2a", 0, 0, 0], ["Ta", "4i", 0.3389, 0, 0.4499], ["Nb", "4i", 0.0036, 0, 0.6689], ["Nb", "4i", 0.339, 0, 0.1042], ["Au", "4i", 0.3268, 0, 0.7729]], "relaxed_in": "r²SCAN", "before_relaxation": {"source": "a calculated one from the Alexandria database", "space_group": "C2/m", "cell": {"a": 10.132, "b": 3.516, "c": 9.64, "beta": 108.23}, "sites": [["Ta", "2a", 0, 0, 0], ["Ta", "4i", 0.3391, 0, 0.4498], ["Nb", "4i", 0.0033, 0, 0.6676], ["Nb", "4i", 0.3392, 0, 0.1046], ["Au", "4i", 0.327, 0, 0.7734]]}}, "values": {"formation_energy_eV_per_atom": -0.029, "energy_above_hull_meV_per_atom": 94, "cohesive_energy_eV_per_atom": 6.3, "band_gap_eV": 0.0, "states_at_fermi_level_per_eV_per_atom": 0.85, "unenhanced_sommerfeld_coefficient_mJ_per_K2_per_mol_of_atoms": 1.99, "density_g_per_cm3": 13.55, "volume_Å3_per_atom": 17.81, "magnetic_order": "none", "formation_energy_with_spin_orbit_eV_per_atom": -0.053, "band_gap_with_spin_orbit_eV": 0.0, "states_at_fermi_level_with_spin_orbit_per_eV_per_atom": 0.84, "dimensions_of_bonding": 3, "is_polar": false, "nearest_neighbours_Å": {"Ta–Nb": 2.78, "Ta–Au": 2.86}, "neighbours": {"Ta1": "8 Nb (4 at 2.78, 2 at 3.18 and 2 at 3.24 Å), 4 Au at 2.91 Å and 2 Ta at 3.50 Å", "Ta2": "6 Nb (4 at 2.83, 1 at 3.27 and 1 at 3.31 Å), 3 Au (2 at 2.86 and 1 at 3.13 Å) and 5 Ta (2 at 2.87, 1 at 3.08 and 2 at 3.50 Å)", "Nb1": "6 Ta (4 at 2.83, 1 at 3.18 and 1 at 3.27 Å), 5 Nb (2 at 2.85, 1 at 3.21 and 2 at 3.50 Å) and 3 Au (2 at 2.89 and 1 at 3.09 Å)", "Nb2": "4 Ta (2 at 2.78, 1 at 3.24 and 1 at 3.31 Å), 6 Nb (2 at 2.83, 2 at 2.85 and 2 at 3.50 Å) and 4 Au (2 at 2.91, 1 at 3.14 and 1 at 3.20 Å)", "Au": "5 Ta (2 at 2.86, 2 at 2.91 and 1 at 3.13 Å) and 7 Nb at 2.89 to 3.20 Å"}, "shortest_distances_of_other_pairs_Å": {"Au–Au": 3.5}, "lowest_mixture_of_other_formulas": [{"formula": "TaNb12Au3", "space_group": "Pmmm", "share_of_atoms": 0.527, "formation_energy_eV_per_atom": -0.121, "structure_is_by_analogy": true}, {"formula": "Ta2NbAu2", "space_group": "I4/mmm", "share_of_atoms": 0.245, "formation_energy_eV_per_atom": -0.18, "structure_is_from": "OQMD"}, {"formula": "Ta8Au", "space_group": "I4/mmm", "share_of_atoms": 0.228, "formation_energy_eV_per_atom": -0.062, "structure_is_from": "Alexandria"}], "energy_above_that_mixture_meV_per_atom": 94}, "notes_on_the_results": {"notes": ["No lower state came from starting with parallel or opposed spins."]}, "run_times": {"relaxation_and_ground_state": ["The learned potential PET-MAD, first guess at the structure, which DFT may not use (9 atoms): 14 s on 4 vCPUs (AMD EPYC).", "Our DFT code, r²SCAN single point, 15 runs (9 atoms): from 14 s (200 k-points, light settings) to 63 s (200 k-points, spin-polarised, light settings) on 4 vCPUs (Intel Xeon), summing to 8.5 min.", "Our DFT code, r²SCAN single point, 4 runs: from 9 s (9 atoms, 675 k-points) to 31 s (18 atoms, 120 k-points, spin-polarised, light settings) on 16 vCPUs, summing to 60 s.", "Our DFT code, r²SCAN relaxation (9 atoms, 240 k-points, 7 steps): 14 s on 16 vCPUs (AMD EPYC).", "Our DFT code, r²SCAN single point with band energies (9 atoms, 288 k-points, bands at 420 k-points): 43 s on 16 vCPUs (Intel Xeon).", "Our DFT code, r²SCAN single point with density of states (9 atoms, 135 k-points, 1,080-point k-mesh for the density of states): 19 s on 16 vCPUs (Intel Xeon).", "Our DFT code, r²SCAN+SOC single point with density of states (9 atoms, 135 k-points, 1,080-point k-mesh for the density of states): 22 s on 16 vCPUs (AMD EPYC).", "Together these used 77 vCPU-minutes."]}}